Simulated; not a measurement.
{"formula": "ScAl3N4", "space_group": "Cm", "property": "point defect", "of": {"defect": "Mg on Sc's site"}, "method": {"name": "HSE06 supercell at one k-point, with the atoms held where r²SCAN left them after a search in PBEsol, and corrected for its size", "program": "VASP 6.6.1, with our DFT code for the band gap and the permittivities, and pydefect 0.10.1 for the correction", "known_error": "Only two deep acceptors' levels were checked, which were 0.06 and 0.13 eV deeper than measured."}, "notes": ["Charges from +1 to −1 were calculated, in a supercell of 72 atoms whose images lie 9.6 Å apart. There, at one mean-value k-point, away from Γ, VASP relaxed eight defect structures with PBEsol, and then, with r²SCAN, the best at each charge that the defect held. A relaxation stops, often at its first step in the second functional, once it is predicted to gain under 4 meV more in the first or 8 meV in the second, and that gain is counted. One that runs out of steps may have up to 50 meV left. The size correction (after Kumagai and Oba) uses a static permittivity of 9.0 to 10.9 by axis.", "This Mg has no valence electron left to give once the defect's charge is −1, so at +1 the further holes are on the host's atoms, some of which may have formed a new bond. Only the nearest neighbours are listed, so longer bonds may be left out.", "The remaining notes are on the crystal's structure and ground state.", "The gap in r²SCAN is typically 20 to 30% too narrow, by our tests."], "structure": {"cell": {"a": 11.564, "b": 3.205, "c": 5.596, "beta": 118.94}, "sites": [["Sc", "2a", 0, 0, 0], ["Al", "2a", 0.2402, 0, 0.8994], ["Al", "2a", 0.4946, 0, 0.4882], ["Al", "2a", 0.7479, 0, 0.4151], ["N", "2a", 0.052, 0, 0.6956], ["N", "2a", 0.3007, 0, 0.2941], ["N", "2a", 0.5628, 0, 0.2479], ["N", "2a", 0.7946, 0, 0.7943]], "relaxed_in": "r²SCAN", "starting_structure": "an ordered model of a disordered alloy, made by putting other elements into a structure from the Materials Project or the Crystallography Open Database and relaxing it with the learned potential PET-OMat"}, "values": {"host_band_gap_eV": 5.03, "stable_charges": [1, 0, -1], "transition_levels": [{"charges": "+1/0", "above_valence_band_eV": 0.06, "below_conduction_band_eV": 4.97}, {"charges": "0/-1", "above_valence_band_eV": 0.93, "below_conduction_band_eV": 4.09}]}, "ground_state": {"method": "r²SCAN", "program": "our DFT code", "energy_above_hull_meV_per_atom": 157, "magnetic_order": "none"}, "notes_on_the_results": {"notes": ["VASP then ran HSE06 on four of the defect's structures and on the perfect cell, with the atoms held. Those are the states that were stable in r²SCAN or might become so, and the hybrid hasn't tested any other charge. The valence-band top is the perfect cell's highest level, moved by r²SCAN's step from its k-point to the true top, and the gap of 5.0 eV is HSE06's by our DFT code.", "As the Fermi level rises through the gap, the defect's charge goes from +1 to 0, then −1. (+1/0) lies 0.06 eV above the valence-band top and 4.97 eV below the conduction-band bottom. (0/−1) lies 0.93 eV above the valence-band top and 4.09 eV below the conduction-band bottom.", "Counting from the valence-band top, the study from r²SCAN's energies, in the same gap, has (0/−1) at 1.17 eV.", "At a charge of −1, it has 4 N at 2.01 to 2.06 Å, where Sc had 4 N at 2.01 to 2.08 Å. At a charge of 0, with one unpaired electron and 74% of the atoms' spin on two N, it has 4 N at 2.01 Å, where Sc had 4 N at 2.01 to 2.08 Å. At a charge of +1, it has 4 N at 1.94 to 1.98 Å, where Sc had 4 N at 2.01 to 2.08 Å, and lies 0.4 Å off the site, and 2 N atoms have moved 0.7 Å off their sites.", "The level (+1/0) lies so near the valence-band top that the charge +1 may not be stable. In the study in r²SCAN, the last hole at a charge of +1 is bound hardly more deeply, if at all, than one that traps itself in the perfect crystal, which gains perhaps 0.29 eV with its self-interaction avoided. So it may belong or pass to the host, and that charge may not be stable. HSE06 often makes so wide a gap too narrow, by a few tenths of an eV or, in the widest, by over 2 eV, so levels may lie further from one edge or both than is given, and one just inside the true gap may be missed."]}, "run_times": {"this_property": ["Our DFT code, r²SCAN single point (8 atoms, 96 k-points): 5 s on 4 vCPUs (AMD EPYC).", "Our DFT code, HSE06 single point with band energies (8 atoms, 72 k-points, bands at 6 k-points): 33 s on 16 vCPUs (AMD EPYC).", "Our DFT code, r²SCAN single point with band energies (8 atoms, 225 k-points, bands at 4 k-points): 9 s on 4 vCPUs (AMD EPYC).", "Our DFT code, r²SCAN DFPT Γ-point phonons, permittivity and Born charges with their ground state (8 atoms, 96 k-points, further k-points of its own for the field's response): 12 s on 16 vCPUs (AMD EPYC).", "pydefect, finite-size charge corrections, 16 runs: 2 to 4 s each on 4 vCPUs, summing to 38 s.", "Its runs, timed or not, include those on the perfect crystal, and the semilocal search for the defect's structures."]}}